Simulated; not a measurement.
{"formula": "HfC", "space_group": "Fm-3m", "property": "the elastic constants, and the bulk, shear and Young's moduli", "method": {"name": "small strains, starting from the crystal as relaxed in r²SCAN", "program": "VASP 6.6.1", "run_in": "r²SCAN", "as_run": ["VASP strained the relaxed crystal, in r²SCAN."], "in_general": "The cell is strained slightly along each independent direction, its atoms are relaxed, and the elastic constants are read from the stresses, in the ground state's own method and magnetic order. The moduli are Hill's means for a dense polycrystal at 0 K. They say how a perfect crystal gives at first, and nothing of when it yields or breaks. Our DFT code, VASP or ABINIT gives the forces and stresses, and our own scripts fit the constants to them. Outside our DFT code they also relax the atoms, and they correct VASP's stress for its cutoff."}, "notes": ["VASP strained the relaxed crystal, in r²SCAN."], "structure": {"cell": {"a": 4.641}, "sites": [["Hf", "4a", 0, 0, 0], ["C", "4b", 0.5, 0.5, 0.5]], "relaxed_in": "r²SCAN", "starting_structure": "a calculated one from the Materials Project"}, "values": {"bulk_modulus_in_GPa": 253, "shear_modulus_in_GPa": 197, "Young's_modulus_in_GPa": 468}, "notes_on_the_results": {"notes": ["Elastic constants in GPa (atoms relaxed under strains of about 2%): C₁₁ = 533, C₁₂ = 113, C₄₄ = 188.", "A polycrystal, by Hill's mean: bulk modulus 253 GPa, shear modulus 197 GPa, Young's modulus 468 GPa, Poisson's ratio 0.19."]}, "run_times": {"this_calculation": ["The learned potential PET-OMat, finite-difference Hessian to precondition DFT's relaxation, 2 runs (2 atoms): 1 s each on 4 vCPUs (AMD EPYC).", "VASP, r²SCAN relaxation in a fixed cell for the elastic constants, 2 runs (2 atoms, 25×25×25 k-mesh, 1 step): 2.1 to 2.2 min each on 16 vCPUs.", "Together these used 70 vCPU-minutes."]}}